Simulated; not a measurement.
{"title": "Y dissolved in Ni₂Al₃", "series": ["Guests in Ni₂Al₃, on the Al site", "Guests in Ni₂Al₃, on the Ni site", "Y in intermetallic compounds, on a host atom's site"], "method": "Plane-wave PAW DFT in our DFT code, in a neutral periodic cell of the ideal crystal, of fixed size, at 0 K, with no zero-point energy or spin–orbit coupling. The learned potential PET-MAD-S 1.6 proposed starting structures, and gives none of the values. r²SCAN relaxed them with quicker settings: a 2×2×2 k-mesh, a smearing of 0.2 eV, coarser grids, larger cores for a host's late metals, and plane waves that fade out around 390 eV. r²SCAN's energies are single points at those structures, on a 6×6×6 mesh (interpolated from a coarser one) with that cutoff at 510 eV and a search for lower electronic and magnetic states, and are extrapolated from a smearing of 0.1 eV to none. PBEsol, RPBE and optB86b-vdW gave single points on the coarse mesh, with spin only where r²SCAN has moments and with those structures stretched to each one's own lattice, and take r²SCAN's correction for the mesh.", "definitions": "A solution energy is that of putting one guest atom in the crystal, and is positive where that costs energy. The guest comes from hexagonal close-packed Y. A removed host atom goes to a reservoir at either of two limits. Each is where the host meets that pure element (face-centred cubic Ni; face-centred cubic Al) or, if that comes first, where the other element's vacancies cost nothing. Each method has its own limits, which are named as in r²SCAN. These are outer bounds, which ignore antisites, the host's other compounds and any that the guest would form. A relaxation volume is by how much the defect would swell the crystal at a fixed shape (which the bulk modulus also assumes), from the cell's pressure. The strain energy is roughly what that swelling would take off the solution energy, and hasn't been taken off. A route's highest saddle includes the making of any vacancy, and so is its activation energy in equilibrium, along its easiest direction. Routes and sites that aren't listed aren't compared, and may be lower.", "known_errors": "These solution energies haven't been checked against measurements. In compounds, activation energies were on average 51% off the measured ones, and 9 of 10 were too high. That misses our mark for the values. In tests, a final mesh 1.6 times as dense moved 9 solution energies by 0.03 eV on average (0.9% of their size, and 0.06 eV at most). Cells of twice the size moved 15 solution energies by 0.05 eV on average (1.4% of their size, and 0.19 eV at most). VASP in our DFT code's place moved 9 solution energies by 0.01 eV on average (0.3% of their size, and 0.03 eV at most).", "doubts": ["Some of these results are doubtful; see the notes after them."], "host": {"name": "Ni₂Al₃", "structure": "Ni₂Al₃ type", "space_group": "P-3m1 (164)", "r²SCAN lattice constants, Å": [4.005, 4.005, 4.869], "r²SCAN bulk modulus, GPa": 145, "supercell": "90 sites, at least 11.96 Å from their images", "formation energy, eV per atom": {"r²SCAN": -0.64, "PBEsol": -0.62, "RPBE": -0.6, "optB86b-vdW": -0.62}, "r²SCAN mean Bader charges, e": {"Ni": -2.75, "Al": 1.83}, "r²SCAN chemical potentials, in eV from the pure elements'": {"Ni-rich": {"Ni": 0.0, "Al": -1.06}, "Al-rich": {"Ni": -1.6, "Al": 0.0}}}, "sites": {"on the Ni site": {"solution energy, eV": {"against pure Ni": {"r²SCAN": 3.39, "PBEsol": 3.2, "RPBE": 3.06, "optB86b-vdW": 3.17}, "Ni-rich": {"r²SCAN": 3.39, "PBEsol": 3.2, "RPBE": 3.06, "optB86b-vdW": 3.17}, "Al-rich": {"r²SCAN": 1.8, "PBEsol": 1.64, "RPBE": 1.57, "optB86b-vdW": 1.63}}, "agreement": "r²SCAN, PBEsol, RPBE and optB86b-vdW put its value against pure Ni from 3.06 to 3.39 eV, a spread of 10% of r²SCAN's value.", "in r²SCAN": {"guest's nearest atoms' distances, Å": {"Ni": [2.68, 2.68, 2.7, 2.7, 3.1], "Al": [2.75, 2.75, 2.99, 3.01, 3.03, 3.21, 3.45, 3.45]}, "guest's moment, μB": 0.0, "relaxation volume, Å³": 15.4, "those distances in the perfect crystal, Å": {"Al": [2.42, 2.42, 2.42, 2.42, 2.44, 2.52, 2.52, 2.52], "Ni": [2.72, 2.72, 2.72]}, "guest's distance from the site, Å": 1.84, "largest move of a host atom, Å": 2.11, "strain energy of the fixed cell, eV": 0.09, "atoms around the guest (x y z from it, Å)": "Ni -2.10 -1.65 -0.16; Ni 2.10 -1.65 -0.16; Ni 2.05 0.63 -1.65; Ni -2.05 0.63 -1.65; Al 2.52 0.59 0.92; Al -2.52 0.59 0.92; Al 0.00 1.91 2.30; Al 0.00 -2.90 0.81; Al 0.00 -0.47 -2.99; Ni 0.00 -2.65 -1.62; Al 0.00 2.00 -2.51; Al 1.99 -1.69 2.26; Al -1.99 -1.69 2.26"}}, "on the Al site": {"solution energy, eV": {"against pure Al": {"r²SCAN": 1.84, "PBEsol": 1.65, "RPBE": 1.58, "optB86b-vdW": 1.58}, "Ni-rich": {"r²SCAN": 0.78, "PBEsol": 0.61, "RPBE": 0.59, "optB86b-vdW": 0.56}, "Al-rich": {"r²SCAN": 1.84, "PBEsol": 1.65, "RPBE": 1.58, "optB86b-vdW": 1.58}}, "agreement": "r²SCAN, PBEsol, RPBE and optB86b-vdW put its value against pure Al from 1.58 to 1.84 eV, a spread of 14% of r²SCAN's value.", "in r²SCAN": {"guest's nearest atoms' distances, Å": {"Ni": [2.48, 2.65, 2.66, 2.66, 2.66], "Al": [2.9, 2.9, 2.9, 3.05, 3.05, 3.05]}, "guest's Bader charge, e": 1.48, "guest's Bader volume, Å³": 14.4, "guest's moment, μB": 0.0, "relaxation volume, Å³": 14.6, "those distances in the perfect crystal, Å": {"Ni": [2.42, 2.44, 2.52, 2.52, 2.52], "Al": [2.73, 2.73, 2.73, 2.88, 2.88, 2.88]}, "guest's distance from the site, Å": 0.15, "largest move of a host atom, Å": 0.27, "strain energy of the fixed cell, eV": 0.08, "atoms around the guest (x y z from it, Å)": "Ni 0.00 0.00 2.48; Ni 0.00 0.00 -2.65; Ni 2.07 1.19 -1.17; Ni 0.00 -2.39 -1.17; Ni -2.07 1.19 -1.17; Al 2.23 1.29 1.33; Al 0.00 -2.58 1.34; Al -2.23 1.29 1.33; Al 0.00 2.34 -1.96; Al 2.02 -1.17 -1.96; Al -2.02 -1.17 -1.96", "each Wyckoff site's energy over the lowest, with the quicker settings, eV": [["1a", 0.18], ["2d", 0.0]]}}}, "compared": {"Ni-rich": {"lowest of these sites": {"r²SCAN": "Al site", "PBEsol": "Al site", "RPBE": "Al site", "optB86b-vdW": "Al site"}, "each route's highest saddle over the guest on its lowest site, or in a pair with a vacancy where that lies lower, eV": {"by Ni vacancies": {"r²SCAN": 6.41, "PBEsol": 6.26, "RPBE": 5.95, "optB86b-vdW": 6.27}, "by Al vacancies": {"r²SCAN": 2.7, "PBEsol": 2.5, "RPBE": 2.36, "optB86b-vdW": 2.35}}, "such a pair's depth under the lowest site, with its vacancy paid for and with no clusters, eV": {"on Al sites": {"r²SCAN": 0.07, "PBEsol": 0.0, "RPBE": 0.14, "optB86b-vdW": 0.05}}, "lowest of these routes": {"r²SCAN": "by Al vacancies", "PBEsol": "by Al vacancies", "RPBE": "by Al vacancies", "optB86b-vdW": "by Al vacancies"}}, "Al-rich": {"lowest of these sites": {"r²SCAN": "Ni site", "PBEsol": "Ni site", "RPBE": "Ni site", "optB86b-vdW": "Al site"}, "each route's highest saddle over the guest on its lowest site, or in a pair with a vacancy where that lies lower, eV": {"by Ni vacancies": {"r²SCAN": 3.35, "PBEsol": 3.08, "RPBE": 2.88, "optB86b-vdW": 3.08}, "by Al vacancies": {"r²SCAN": 4.96, "PBEsol": 4.49, "RPBE": 4.25, "optB86b-vdW": 4.31}}, "such a pair's depth under the lowest site, with its vacancy paid for and with no clusters, eV": {"on Ni sites": {"r²SCAN": 1.22, "PBEsol": 0.95, "RPBE": 1.02, "optB86b-vdW": 0.98}}, "lowest of these routes": {"r²SCAN": "by Ni vacancies", "PBEsol": "by Ni vacancies", "RPBE": "by Ni vacancies", "optB86b-vdW": "by Ni vacancies"}}}, "notes_on_the_results": {"doubts": ["The route by Ni vacancies has doubts, which its own record lists.", "The route by Al vacancies has doubts, which its own record lists."]}, "run_times": ["r²SCAN relaxation of the perfect supercell, in our DFT code (90 atoms): 26 s on 16 vCPUs (AMD EPYC).", "r²SCAN single points at the full cutoff, on the fine mesh with a search for lower electronic states, and on the coarse mesh, in our DFT code, 3 runs (90 atoms): 25 to 29 s each on one H100.", "single points in PBEsol, RPBE, optB86b-vdW, in our DFT code, 3 runs (90 atoms): 9 to 16 s each on one H100.", "relaxations of a reference crystal or molecule in each functional, in our DFT code, 8 runs (1 to 5 atoms): 6 to 34 s each on 8 vCPUs (AMD EPYC, Intel Xeon).", "a search for single sites' forms with the learned potential PET-MAD-S 1.6, which only proposes structures, 2 runs (90 atoms): 74 to 79 s each on 4 vCPUs (Intel Xeon).", "r²SCAN relaxations of one site, in our DFT code, 2 runs (90 atoms): 64 to 134 s each on 8 vCPUs (AMD EPYC 9755)."]}